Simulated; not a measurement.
{"formula": "La3YSe4", "space_group": "Cmmm", "property": "band gap", "method": {"name": "HSE06, without phonons or spin–orbit coupling", "program": "dft", "known_error": "In our tests HSE06 closed several narrow gaps, of up to 0.3 eV, and an optical one of 0.75 eV. A zero can also be false where the real crystal has a lower symmetry."}, "notes": ["The calculation keeps the crystal's symmetry, so it could miss a gap that needs orbitals or charges to order, or atoms to pair."], "structure": {"cell": {"a": 8.504, "b": 12.006, "c": 4.227}, "sites": [["La", "2a", 0, 0, 0], ["La", "4f", 0.25, 0.25, 0.5], ["Y", "2b", 0.5, 0, 0], ["Se", "4h", 0.2639, 0, 0.5], ["Se", "4i", 0, 0.2573, 0]], "relaxed_in": "r²SCAN+rVV10", "starting_structure": "a calculated one from the Alexandria database"}, "values": {"band_gap_eV": 0.0}, "ground_state": {"method": "r²SCAN+rVV10", "program": "dft", "energy_above_hull_meV_per_atom": 11, "band_gap_eV": 0.0, "magnetic_order": "none"}, "run_times": {"this_property": ["HSE06 single point with band energies (8 atoms, 105 k-points, bands at 12 k-points): 33 s on 16 vCPUs (AMD EPYC)."]}}